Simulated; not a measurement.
{"formula": "Cs3AgMg2Br8", "space_group": "P-3m1", "property": "band gap", "method": {"name": "HSE06, without phonons or spin–orbit coupling, but for the values that name the coupling", "program": "dft"}, "structure": {"cell": {"a": 7.634, "c": 9.975}, "sites": [["Cs", "1a", 0, 0, 0], ["Cs", "2d", "1/3", "2/3", 0.3815], ["Ag", "1b", 0, 0, 0.5], ["Mg", "2d", "1/3", "2/3", 0.7929], ["Br", "2d", "1/3", "2/3", 0.0364], ["Br", "6i", 0.163, 0.837, 0.6854]], "relaxed_in": "r²SCAN+rVV10", "starting_structure": "a calculated one from the Alexandria database"}, "values": {"band_gap_eV": 4.43, "gap_type": "indirect", "valence_top_at": "A", "conduction_bottom_at": "Γ", "least_direct_gap_eV": 4.49, "least_direct_gap_at": "Γ", "band_gap_with_spin_orbit_eV": 4.34}, "ground_state": {"method": "r²SCAN+rVV10", "program": "dft", "energy_above_hull_meV_per_atom": 59, "band_gap_eV": 3.68, "magnetic_order": "none"}, "notes_on_the_results": {"notes": ["The gap with spin–orbit coupling is HSE06's, less the 0.09 eV that the coupling takes from the gap in r²SCAN on this structure."], "on_the_method": {"known_error": "In our tests on ten ionic halides to which it gave 4 to 6 eV, HSE06 was 1.1 to 2.6 eV narrower than the measured band gap."}}, "run_times": {"this_property": ["HSE06 single point with band energies (14 atoms, 18 k-points, bands at 2 k-points): 28 s on 16 vCPUs (Intel Xeon).", "r²SCAN single point, 2 runs (14 atoms): 11 s (18 k-points) and 19 s (100 k-points) on 4 vCPUs (Intel Xeon).", "r²SCAN single point with band energies, 2 runs (14 atoms, 18 k-points): 15 s (bands at 6 k-points) and 23 s (bands at 24 k-points) on 4 vCPUs (Intel Xeon).", "r²SCAN+SOC single point with band energies (14 atoms, 18 k-points, with a search for the band edges over many further k-points): 17 s on 16 vCPUs (Intel Xeon).", "Together these used 17 vCPU-minutes.", "Of these, the runs added for a study of the band edges with spin–orbit coupling (methods run: r²SCAN, r²SCAN+SOC) used 9.1 vCPU-minutes.", "A calculation may also rest on runs that weren't added for it."]}}